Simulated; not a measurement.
{"formula": "Ni3PdPt", "space_group": "C2/m", "property": "Bader charges", "method": {"name": "r²SCAN, with Bader's analysis of the density", "program": "our DFT code", "known_error": "In our tests on over 100 crystals, our DFT code's and VASP's mean charges of an element differed by 0.01 e in the median, and by about 0.3 e at most, in perchlorates, where our DFT code's match a calculation with all the electrons."}, "notes": ["Sites are numbered by element in the order of the structure's list, and are given only where an element's atoms differ by 0.05 e or more.", "A Bader charge is not an oxidation state: in a salt it's usually smaller, and in an alloy it also counts how the atoms share the space.", "Our own script averages the atoms' charges, and gives any maximum of the density on a bond between two like atoms of a non-metal or metalloid to those atoms.", "Electrons between the atoms, as in an electride, count as an atom's unless the density has a maximum there.", "The values leave out spin–orbit coupling.", "The remaining notes are on the crystal's structure and ground state.", "r²SCAN can give a metal moments that are too large, or that the real one lacks, and can choose the wrong order."], "values": {"mean_charges_e": {"Ni": 0.2, "Pd": -0.15, "Pt": -0.44}, "charges_of_unlike_sites_e": {"Ni1": 0.22, "Ni2": 0.22, "Ni3": 0.14}, "mean_basin_volumes_Å3": {"Ni": 10.8, "Pd": 14.9, "Pt": 16.6}}, "structure": {"cell": {"a": 8.458, "b": 2.654, "c": 11.407, "beta": 93.91}, "sites": [["Ni", "4i", 0.0968, 0, 0.1349], ["Ni", "4i", 0.1478, 0, 0.5438], ["Ni", "4i", 0.3676, 0, 0.0414], ["Pd", "4i", 0.4303, 0, 0.6471], ["Pt", "4i", 0.1714, 0, 0.7721]], "relaxed_in": "r²SCAN", "starting_structure": "a calculated one from the Alexandria database"}, "ground_state": {"method": "r²SCAN", "program": "our DFT code", "energy_above_hull_meV_per_atom": 89, "magnetic_order": "ferromagnetic"}, "run_times": {"this_property": ["Our DFT code, r²SCAN single point with Bader charges (10 atoms, 900 k-points, spin-polarised): 3.5 min on 16 vCPUs (Intel Xeon)."]}}